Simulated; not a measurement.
{"formula": "ZnO", "space_group": "P6_3mc", "property": "the optical frequencies, with the atoms that move in each", "method": {"name": "lattice dynamics at Γ, starting from the crystal as relaxed in vdW-DF3-opt2", "program": "VASP 6.6.1", "run_in": "vdW-DF3-opt2", "as_run": ["VASP calculated the vibrations at Γ from displacements in vdW-DF3-opt2, for the relaxed crystal."], "in_general": "The harmonic frequencies at the zone centre of the primitive cell are calculated in the ground state's own method and magnetic order, for a metal or an insulator. They leave out the longitudinal shift, anharmonicity and the rest of the zone, so they can't show that a crystal is stable. Against 15 or more crystals' measurements, r²SCAN's and HSE06's highest frequency was typically 2 or 3% off, more if soft. Our DFT code gives the force constants, or VASP the forces on displaced atoms, from which our own scripts take them. The scripts impose the crystal's symmetry and the acoustic sum rule, and find the modes."}, "notes": ["VASP calculated the vibrations at Γ from displacements in vdW-DF3-opt2, for the relaxed crystal."], "values": {"lowest_optical_vibration_at_Γ_in_cm⁻¹": 89, "highest_vibration_at_Γ_without_the_longitudinal_shift_in_cm⁻¹": 525}, "structure": {"cell": {"a": 3.249, "c": 5.254}, "sites": [["Zn", "2b", "1/3", "2/3", 0], ["O", "2b", "1/3", "2/3", 0.3784]], "relaxed_in": "vdW-DF3-opt2", "starting_structure": "a measured one from the Crystallography Open Database"}, "notes_on_the_results": {"notes": ["Optical vibrations at Γ in cm⁻¹, each with the element that has the largest share of its kinetic energy: 89 (×2, 86% Zn), 252 (99% Zn), 364 (80% O), 383 (×2, 80% O), 414 (×2, 86% O), 525 (99% O). In a polar crystal these are the transverse frequencies.", "Each element's frequency in cm⁻¹, if one of its atoms moved in every primitive cell, all in step, with the other atoms held, as a root mean square over sites and directions: Zn 188 and O 390. That leaves out the forces between an atom and its own copies, the nearest 3.2 Å away, so an atom that moved alone could be far faster. The root mean square of all the frequencies at Γ, with the three acoustic ones as zero, is 306 cm⁻¹."]}, "run_times": {"this_calculation": ["VASP, vdW-DF3-opt2 forces in one displaced cell for Γ phonons, 4 runs (4 atoms, 1,008 k-points): 78 to 97 s each on 16 vCPUs, summing to 5.7 min."]}}